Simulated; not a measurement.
{"formula": "C4H12Br4PtS2", "space_group": "P2_1/c", "property": "band gap", "method": {"name": "HSE06, without phonons or spin–orbit coupling, but for the values that name the coupling", "program": "dft", "known_error": ""}, "notes": ["HSE06's band edges were sought on its k-mesh, at points where the ground state's bands lie at or near their edges, and where its own levels pointed to a narrower gap. So a place that symmetry doesn't fix is usually taken from those bands, and is only rough.", "The change that spin–orbit coupling makes to the gap is from HSE06 made self-consistent with it.", "Coordinates of k are in the reciprocal axes of the conventional cell."], "structure": {"cell": {"a": 7.199, "b": 7.057, "c": 13.12, "beta": 111.14}, "sites": [["Pt", "2a", 0, 0, 0], ["C", "4e", 0.2721, 0.2225, 0.3938], ["C", "4e", 0.298, 0.1147, 0.5975], ["H", "4e", 0.1814, 0.2211, 0.8143], ["H", "4e", 0.2292, 0.1104, 0.6589], ["H", "4e", 0.3196, 0.0793, 0.3834], ["H", "4e", 0.3351, 0.5293, 0.0812], ["H", "4e", 0.3984, 0.1858, 0.9351], ["H", "4e", 0.4273, 0.2076, 0.6226], ["S", "4e", 0.1148, 0.1967, 0.472], ["Br", "4e", 0.1522, 0.6784, 0.385], ["Br", "4e", 0.2957, 0.5764, 0.6649]], "relaxed_in": "r²SCAN+rVV10", "starting_structure": "a measured one from the Crystallography Open Database"}, "values": {"band_gap_eV": 2.79, "gap_type": "indirect", "valence_top_at": "near k = (0.2, 0, −0.42)", "conduction_bottom_at": "zone-boundary point k = (0.5, 0, 0)", "least_direct_gap_eV": 2.85, "least_direct_gap_at": "zone-boundary point k = (0.5, 0, 0)", "band_gap_with_spin_orbit_eV": 2.75, "gap_type_with_spin_orbit": "indirect, but nearly direct", "least_direct_gap_with_spin_orbit_eV": 2.77}, "ground_state": {"method": "r²SCAN+rVV10", "program": "dft", "energy_above_hull_meV_per_atom": 0, "band_gap_eV": 1.96, "band_gap_with_spin_orbit_eV": 1.89, "magnetic_order": "none"}, "run_times": {"this_property": ["HSE06 single point with band energies (46 atoms, 18 k-points, bands at 8 k-points): 32 s on 32 vCPUs (Intel Xeon).", "HSE06 single point with band energies (46 atoms, 8 k-points, bands at 3 k-points): 50 s on 16 vCPUs (Intel Xeon).", "HSE06+SOC single point with band energies (46 atoms, 8 k-points, bands at 3 k-points): 2.3 min on 32 vCPUs (Intel Xeon).", "Together these used 1.7 vCPU-hours."]}}